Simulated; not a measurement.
{"formula": "KPbVCl6", "space_group": "P312", "property": "orbital make-up of the electronic states", "method": {"name": "r²SCAN+U+rVV10 (U = 1 eV on V), with Löwdin's projections of the states", "program": "our DFT code", "known_error": "In our tests on eleven compounds of Cr to Ni, VASP's U, which acts on other orbitals than our DFT code's, gave the d states 1 to 9 points more of the valence edge, in one made the lowest empty state another band's, and moved the d states' centre up by up to 0.4 eV and the anion's p down by up to 0.6 in the five where those were compared, while another choice of orbitals often changes a share by 10 to 60% of itself."}, "notes": ["Our DFT code projects the states on free atoms' orbitals, made orthogonal by Löwdin's method, and our own script averages over energy, so counts and shares are approximate.", "A shell's centre is the mean energy of the middle 80% of its filled states, over all its element's atoms, and its marks are the means around their 10% and 90% points. Its count includes its share of the bonds, so a formally empty shell has one too.", "Energies are from the valence-band top, and states are counted down to −17 eV. A shell may have gaps between its marks, so its centre is a mean and needn't be a level. Weight in a distant band can pull a mark far out, and the centre too.", "The U lowers the filled states of the shell that it acts on and raises the empty ones, so these figures depend on its size.", "The shares of the highest filled and the lowest empty state are means over any states that are degenerate with them. Those within 0.3 eV can differ, since a flatter band nearby can outweigh that state.", "The rest of the states lies in shells that aren't named, such as most elements' outer s, or in no orbital, as between the atoms. Most metals' empty p shells aren't projected on, so their neighbours' counts and shares take in part of that weight.", "These states are calculated without spin–orbit coupling, which would split Pb 6p.", "The remaining notes are on the crystal's structure and ground state.", "In our tests on five chlorides and bromides, the gap in r²SCAN with a U was up to 1.5 eV too narrow.", "r²SCAN+U+rVV10 can choose the wrong magnetic order, or give one to a crystal that really has none."], "caution": "The crystal's structure or ground state is in some doubt; see the notes after the results.", "structure": {"cell": {"a": 6.967, "c": 6.271}, "sites": [["K", "1a", 0, 0, 0], ["Pb", "1d", "1/3", "2/3", 0.5], ["V", "1f", "2/3", "1/3", 0.5], ["Cl", "6l", 0.3893, 0.0507, 0.7235]], "relaxed_in": "r²SCAN+U+rVV10 (U = 1 eV on V)", "starting_structure": "a calculated one from the Alexandria database"}, "values": {"filled_shells": {"K 3p": {"electrons_per_atom": 6.0, "centre_eV": -12.33, "lower_mark_eV": -12.4, "upper_mark_eV": -12.3}, "Pb 6s": {"electrons_per_atom": 2.0, "centre_eV": -6.38, "lower_mark_eV": -8.0, "upper_mark_eV": -0.8}, "Pb 6p": {"electrons_per_atom": 1.2, "centre_eV": null, "lower_mark_eV": null, "upper_mark_eV": -2.0}, "V 3d": {"electrons_per_atom": 3.4, "centre_eV": -2.12, "lower_mark_eV": -4.9, "upper_mark_eV": -0.3}, "Cl 3p": {"electrons_per_atom": 5.5, "centre_eV": -2.54, "lower_mark_eV": -3.9, "upper_mark_eV": -1.3}}, "shares_within_0.3_eV_of_the_valence_band_top_percent": {"V 3d": 46, "Cl 3p": 45, "Pb 6s": 8, "the rest": 1}, "shares_within_0.3_eV_of_the_conduction_band_bottom_percent": {"V 3d": 84, "Cl 3p": 13, "Pb 6p": 1, "Pb 6s": 1, "the rest": 1}, "shares_of_the_highest_filled_state_percent": {"Cl 3p": 48, "V 3d": 42, "Pb 6s": 9, "the rest": 1}, "shares_of_the_lowest_empty_state_percent": {"V 3d": 87, "Cl 3p": 10, "Pb 6p": 1, "the rest": 2}, "other_spins_edge_below_the_valence_band_top_eV": 0.75, "other_spins_edge_above_the_conduction_band_bottom_eV": 1.28, "top_and_bottom_have_opposite_spins": false}, "ground_state": {"method": "r²SCAN+U+rVV10", "program": "our DFT code", "energy_above_hull_meV_per_atom": 48, "magnetic_order": "ferromagnetic", "kind_of_order_is_decided_in_this_method": false}, "notes_on_the_results": {"notes": ["Part of Pb 6p lies far down, among the s bands, which pull its lower mark down to −14.8 eV, and can pull its centre too, which comes out at −5.05 eV, so neither is given as a value.", "The highest energy at which K 3p holds most of the states is −12.28 eV, and the next band begins 4.85 eV above that.", "The remaining notes are on the crystal's structure and ground state.", "The magnetic order is undecided, since the lowest states are too close to rank with confidence.", "The gap depends on the order: in r²SCAN+U+rVV10 and on the same k-points, another state, with opposed spins and no net moment, has a gap that is 0.07 eV wider.", "The electrons with a U may settle in several states, and this is the lowest that a search found in this cell."]}, "run_times": {"this_property": ["Our DFT code, r²SCAN+U+rVV10 single point with density of states (9 atoms, 4×4×4 k-mesh, 9×9×9 k-mesh for the density of states, spin-polarised): 60 s on 16 vCPUs (Intel Xeon)."]}}